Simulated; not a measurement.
{"formula": "LaRhIrSb2", "space_group": "P4/nmm", "property": "plasma frequency and Fermi velocity", "method": {"name": "r²SCAN", "program": "The DFT code and BoltzTraP2 26.3.1", "known_error": "In our tests on 28 metals, its plasma frequencies missed the measured ones by 13% in the median and were mostly too high, most of all in the magnets Fe and FeSn, at 1.7 and 2.6 times the measured."}, "notes": ["BoltzTraP2 interpolated the bands from 2175 irreducible k-points. The sums over the Fermi surface are at 300 K, without spin–orbit coupling. The plasma frequency is Drude's, unscreened. All electrons are taken to have one mean free path λ, which isn't calculated. Correlations that make electrons heavier are left out.", "These are the figures of the magnetic order that is given, and can change much with that order.", "The remaining notes are on the crystal's structure and ground state.", "The magnetic orders were compared without spin–orbit coupling, which is strong on Rh, and can change which is lowest."], "caution": "The crystal's structure or ground state is in some doubt; see the notes after the results.", "structure": {"origin_choice": 2, "cell": {"a": 4.592, "c": 10.402}, "sites": [["La", "2c", 0.25, 0.25, 0.2487], ["Rh", "2a", 0.75, 0.25, 0], ["Ir", "2c", 0.25, 0.25, 0.6201], ["Sb", "2b", 0.75, 0.25, 0.5], ["Sb", "2c", 0.25, 0.25, 0.8707]], "relaxed_in": "r²SCAN", "starting_structure": "a calculated one from the Open Quantum Materials Database"}, "values": {"plasma_frequency_eV": 3.44, "rms_fermi_velocity_1e5_m_per_s": 4.08, "resistivity_times_mean_free_path_1e-16_ohm_m2": 18.6, "lowest_plasma_frequency_eV": 1.98, "highest_plasma_frequency_eV": 3.97, "resistivity_times_mean_free_path_along_best_axis_1e-16_ohm_m2": 14.3, "resistivity_times_mean_free_path_along_worst_axis_1e-16_ohm_m2": 45.6}, "ground_state": {"method": "r²SCAN", "program": "dft", "energy_above_hull_meV_per_atom": 0, "magnetic_order": "antiferromagnetic", "kind_of_order_is_decided_in_this_method": false}, "notes_on_the_results": {"notes": ["The plasma frequency is 3.97 eV in the ab plane and 1.98 along c, with a root mean square of 3.44. On their own k-mesh, these sums have 0.60 states per eV and atom at the Fermi level.", "The resistivity times λ is 14.3 × 10⁻¹⁶ Ω m² in the ab plane and 45.6 along c, with a harmonic mean of 18.6.", "The remaining notes are on the crystal's structure and ground state.", "The magnetic order is undecided, since the lowest states are too close to rank with confidence. DFT often gives a metal weak moments that the real one lacks, so this one's may not be real."]}, "run_times": {"this_property": ["r²SCAN single point with band energies, 18 runs (20 atoms, 256 k-points, spin-polarised): from 41 s (bands at 30 k-points) to 3.8 min (bands at 320 k-points) on 16 vCPUs (AMD EPYC), summing to 39 min.", "BoltzTraP2, band interpolation and Boltzmann transport, 6 runs (20 atoms, 24 bands): from 7 s (30 irreducible k-points) to 56 s (2,175 irreducible k-points) on 4 vCPUs (AMD EPYC), summing to 99 s.", "Together these used 11 vCPU-hours."]}}